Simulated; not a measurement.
{"formula": "MgPd5In2", "space_group": "I4/mmm", "property": "relaxed structure and formation energy", "method": {"name": "r²SCAN", "program": "dft", "known_error": "On alloys and other crystals with few anions or none in our tests, it missed measured formation enthalpies by 0.05 eV per atom and volumes by 1.5% on average. Its competing phases and elements may have used any of our builds. Put on one zero, their energies agreed within 0.13 meV per atom in nine of ten, but about one magnetic run in fifty ended in another state."}, "notes": ["A learned potential took the relaxation's first steps, and DFT finished it. No distortion of lower symmetry was looked for, except any that an order of spins or orbitals brings, so the crystal may be unstable against one.", "The hull is built from a list of measured and predicted phases of these elements, in the same method. Most of those were relaxed by a learned potential and then loosely by DFT, which in a few left the potential's cell as it was.", "In our tests the cohesive energies of 22 transition metals missed by 0.4 eV per atom on average, and a compound carries its elements' errors in proportion.", "The states at the Fermi level are averaged over about 0.1 eV.", "A label such as Pd1 counts that element's sites, in the structure's order.", "The formation energy is relative to hcp Mg, fcc Pd (ferromagnetic in r²SCAN, unlike the real metal; the moments lower that metal by about 10 meV per Pd atom) and tetragonal In.", "Our list of phases has no other structure of this formula, so none was compared."], "caution": "Some of these results are doubtful; see the notes after them.", "structure": {"cell": {"a": 4.681, "c": 11.946}, "sites": [["Mg", "2a", 0, 0, 0], ["Pd", "2b", 0, 0, 0.5], ["Pd", "8g", 0, 0.5, 0.1247], ["In", "4e", 0, 0, 0.2573]], "relaxed_in": "r²SCAN", "before_relaxation": {"source": "a calculated one from the Alexandria database", "space_group": "I4/mmm", "cell": {"a": 4.719, "c": 12.084}, "sites": [["Mg", "2a", 0, 0, 0], ["Pd", "2b", 0, 0, 0.5], ["Pd", "8g", 0, 0.5, 0.1245], ["In", "4e", 0, 0, 0.2572]]}}, "values": {"formation_energy_eV_per_atom": -0.556, "energy_above_hull_meV_per_atom": 63, "cohesive_energy_eV_per_atom": 3.93, "band_gap_eV": 0.0, "states_at_fermi_level_per_eV_per_atom": 0.33, "unenhanced_sommerfeld_coefficient_mJ_per_K2_per_mol_of_atoms": 0.78, "density_g_per_cm3": 9.97, "volume_Å3_per_atom": 16.36, "magnetic_order": "none", "dimensions_of_bonding": 3, "is_polar": false, "nearest_neighbours_Å": {"Pd–In": 2.73, "Mg–Pd": 2.77, "Pd–Pd": 2.77}, "neighbours": {"Mg": "8 Pd at 2.77 Å and 2 In at 3.07 Å", "Pd1": "8 Pd at 2.77 Å and 2 In at 2.90 Å", "Pd2": "4 In (2 at 2.73 and 2 at 2.83 Å), 2 Mg at 2.77 Å and 4 Pd (2 at 2.77, 1 at 2.98 and 1 at 2.99 Å)", "In": "9 Pd (4 at 2.73, 4 at 2.83 and 1 at 2.90 Å) and 1 Mg at 3.07 Å"}, "shortest_distances_of_other_pairs_Å": {"In–In": 3.31}, "lowest_mixture_of_other_formulas": [{"formula": "Pd2In", "space_group": "Pnma", "share_of_atoms": 0.5, "formation_energy_eV_per_atom": -0.566, "structure_is_from": "the Materials Project"}, {"formula": "Mg2Pd5In", "space_group": "Pbam", "share_of_atoms": 0.333, "formation_energy_eV_per_atom": -0.657, "structure_is_from": "Alexandria"}, {"formula": "MgPd2In", "space_group": "Fm-3m", "share_of_atoms": 0.167, "formation_energy_eV_per_atom": -0.702, "structure_is_from": "the Materials Project"}], "energy_above_that_mixture_meV_per_atom": 63}, "notes_on_the_results": {"notes": ["In a separate calculation of its elastic constants at 0 K, a strain lowered the structure's energy, so it came out mechanically unstable. These values are for it undistorted.", "No lower state came from starting with parallel spins."]}, "run_times": {"relaxation_and_ground_state": ["The learned potential PET-MAD, first guess at the structure, which DFT may not use (8 atoms): 11 s on 4 vCPUs (AMD EPYC).", "r²SCAN single point, 5 runs (8 atoms): from 6 s (243 k-points, light settings) to 16 s (864 k-points) on 4 vCPUs, summing to 46 s.", "r²SCAN relaxation (8 atoms, 288 k-points, 7 steps): 26 s on 4 vCPUs (Intel Xeon).", "r²SCAN single point with band energies (8 atoms, 400 k-points, bands at 153 k-points): 15 s on 4 vCPUs (Intel Xeon).", "Together these used 6.5 vCPU-minutes."]}}